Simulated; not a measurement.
{"formula": "Na2Mn3Br8", "space_group": "R-3m", "property": "band gap", "method": {"name": "HSE06, without phonons or spin–orbit coupling", "program": "dft"}, "notes": ["Whether the gap is direct is judged in the zone of the magnetic cell, which is twice as large as the crystal's primitive cell and folds its bands.", "Excitations within a partly filled d shell can absorb light far below this gap.", "The remaining notes are on the crystal's structure and ground state.", "r²SCAN+U+rVV10 can choose the wrong magnetic order, or give one to a crystal that really has none."], "values": {"band_gap_eV": 4.41, "gap_type": "direct", "least_direct_gap_eV": 4.41, "sizes_of_the_largest_moments_within_atomic_spheres_μB": {"Mn": 4.57}}, "structure": {"cell": {"a": 7.788, "c": 20.719}, "sites": [["Na", "6c", 0, 0, 0.3379], ["Mn", "9d", 0.5, 0, 0.5], ["Br", "6c", 0, 0, 0.0932], ["Br", "18h", 0.1616, 0.8384, 0.2402]], "relaxed_in": "r²SCAN+U+rVV10 (U = 1.7 eV on Mn)", "starting_structure": "a calculated one, made by putting other elements into a structure from the Materials Project or the Crystallography Open Database and relaxing it with the learned potential PET-OMat"}, "ground_state": {"method": "r²SCAN+U+rVV10", "program": "dft", "energy_above_hull_meV_per_atom": 21, "band_gap_eV": 3.78, "magnetic_order": "antiferromagnetic"}, "notes_on_the_results": {"on_the_method": {"known_error": "We have no test on such salts of divalent manganese, and in our tests on ten ionic halides without moments, to which it gave 4 to 6 eV, HSE06 was 1.1 to 2.6 eV narrower than the measured band gap."}}, "run_times": {"this_property": ["HSE06 single point with band energies (26 atoms, 16 k-points, bands at 5 k-points, spin-polarised): 66 s on 32 vCPUs (Intel Xeon)."]}}